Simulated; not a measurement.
{"formula": "Y6Bi5Te", "space_group": "C2/m", "property": "electric field gradients and quadrupole couplings", "method": {"name": "r²SCAN+rVV10", "program": "dft", "known_error": "In our tests on 74 crystals, 83 quadrupole couplings of various elements lay typically 10% from the measured ones, and within 25% four times in five, though small ones can be far off."}, "notes": ["The gradients are for atoms at rest. Vzz is the tensor's principal value of largest size. A coupling is the size of eQVzz/h, for the isotope's tabulated quadrupole moment Q (Stone, IAEA, INDC(NDS)-0833, 2021, and for Bi arXiv:2503.19488). A site's number counts its element's sites in the structure's order. The gradients are calculated with harder PAW data than usual, which can change the gradients at elements other than Bi by about a tenth.", "Spin–orbit coupling is left out, which can move the gradients at and beside Bi and Te. In our tests it moved some heavy elements' by next to nothing, and Bi's in Bi₂Se₃ by over half."], "caution": "Some of these results are doubtful; see the notes after them.", "values": {"sites": {"Y1": {"Vzz_1e21_V_per_m2": 1.83, "asymmetry": 0.06}, "Y2": {"Vzz_1e21_V_per_m2": 2.04, "asymmetry": 0.06}, "Bi1": {"Vzz_1e21_V_per_m2": -4.96, "asymmetry": 0.79, "Vzz_axis": "towards a neighbouring Y", "isotope": "209Bi", "quadrupole_coupling_size_MHz": 50.6, "highest_NQR_line_MHz": 7.99}, "Bi2": {"Vzz_1e21_V_per_m2": 2.44, "asymmetry": 0.35, "Vzz_axis": "at 75° to its shortest bond (to Y)", "isotope": "209Bi", "quadrupole_coupling_size_MHz": 24.9, "highest_NQR_line_MHz": 4.11}, "Bi3": {"Vzz_1e21_V_per_m2": -2.13, "asymmetry": 0.36, "Vzz_axis": "at 52° to its shortest bond (to Y)", "isotope": "209Bi", "quadrupole_coupling_size_MHz": 21.7, "highest_NQR_line_MHz": 3.58}, "Te": {"Vzz_1e21_V_per_m2": -0.34, "asymmetry": 0.82}}}, "structure": {"cell": {"a": 7.675, "b": 13.306, "c": 7.675, "beta": 109.44}, "sites": [["Y", "4i", 0.2476, 0, 0.7518], ["Y", "8j", 0.2478, 0.1682, 0.2481], ["Bi", "2a", 0, 0, 0], ["Bi", "4g", 0, 0.3345, 0], ["Bi", "4h", 0, 0.1669, 0.5], ["Te", "2d", 0, 0.5, 0.5]], "relaxed_in": "r²SCAN+rVV10", "starting_structure": "a calculated one from the Alexandria database"}, "ground_state": {"method": "r²SCAN+rVV10", "program": "dft", "energy_above_hull_meV_per_atom": 0, "magnetic_order": "none"}, "notes_on_the_results": {"notes": ["At Bi2, a coarser mesh of k-points changes the gradient by 7%.", "At Bi3, a coarser mesh of k-points changes the gradient by 7%.", "By Löwdin's projections, Bi1's p orbital along the axis of Vzz holds 1.33 electrons, and the two across it 1.33 each on average; Bi2's p orbital along the axis of Vzz holds 1.33 electrons, and the two across it 1.33 each on average; Bi3's p orbital along the axis of Vzz holds 1.33 electrons, and the two across it 1.33 each on average. These counts move charge from anions to cations, so they compare only between sites with like neighbours, and to about 0.03 electron. In our tests an imbalance of under 0.2 electron followed the gradient poorly.", "At Y1, Y2 and Te, a coarser mesh of k-points may change the gradient by up to a quarter, or by 0.04 × 10²¹ V/m² where it is small.", "Where the asymmetry is near 1, Vzz's sign and axis say little."]}, "run_times": {"this_property": ["r²SCAN+rVV10 single point with electric field gradients, 2 runs (12 atoms, 800 eV cutoff): 50 s (294 k-points) and 83 s (525 k-points) on 16 vCPUs (AMD EPYC).", "r²SCAN+rVV10 single point (12 atoms, 294 k-points): 28 s on 16 vCPUs (AMD EPYC).", "Together these used 43 vCPU-minutes."]}}